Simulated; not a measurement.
{"what": "The least recoil energy that knocks As off a surface, as in sputtering and in the ion step of plasma atomic layer etching", "surface": "bare In₀.₅Ga₀.₅As(110)", "kick": "It's given to the As atom, along the outward normal.", "series": "Other records change the material, its ending, the modifier, its coverage, the kicked atoms or the angle.", "method": "Born–Oppenheimer molecular dynamics in plane-wave PAW DFT, with r²SCAN in VASP, a cutoff of 400 eV and no dipole correction. It has a shifted 2×2 mesh, Gaussian smearing of 0.08 eV, whose free energy it follows, and the PAW files As, Ga_d and In_d.", "search": "The kicked atoms are given one common velocity, and the rest start still, at 0 K. Velocity Verlet moves them on VASP's forces, with no thermostat and a time step that keeps each move under about 0.1 Å. As bonds stretch, the electrons are solved again from spin-polarised starts, and a lower state is taken. A trial near the threshold then goes back to about where that state became the lower. The energy that it still gains is added to the outward motion of the kicked atoms and their ligands. A trial ends once the leading atom has turned back, or has come clear, with whatever it carries, by 2.5 Å more than the covalent radii's sum and at least 4 Å, or by 0.8 Å less once it's over the whole slab and pulled by under 0.2 eV/Å. One that does neither in 1.6 ps or 700 steps, or that nears the slab's next image, counts as not leaving. One that is clear counts as leaving if it has energy to spare. That is its kinetic energy along the normal, less the binding that remains and the numerical drift of the total energy, of which a hot molecule, or one with atoms that weren't kicked, is charged only its rise's share. The binding comes from the slab and the fragment calculated apart, each neutral and as it stands. Kicks are tried until one that takes it off and one that doesn't lie within 6%. That assumes that a stronger kick never does less, which can fail where the atom runs into others or can take them with it. Where that seemed likely, a weaker kick was tried too.", "limits": "This is one site and one direction, and counts only the first flight. What leaves is taken to be neutral, and the electrons stay in their lowest state that was found. Their total spin is free to change, which a real flight may be too quick for, and would then cost more. There are no vibrations, which would spread the threshold, and no spin–orbit coupling, which would lower it for a heavy open-shell atom. It isn't the ion energy at which sputtering begins, since an ion passes on only part of its energy, and that has to be turned outwards.", "check_against_measurements": "Three thresholds in r²SCAN were checked against electron-beam damage. A threshold's largest part is the energy to free an atom, which was checked by 24 elements' cohesive energies, without zero-point or spin–orbit terms. In r²SCAN those are a mean of 0.36 eV (6%) off, and the differences between elements 0.51 eV (25%), of which 94% have the right sign. The three thresholds meet the marks that were set beforehand, and those differences miss theirs, of 20%. Neither check has a surface of this sort, so it's unchecked.", "slab": "Ga₁₅In₁₅As₃₀, over 146 Å². The slab was cut from the bulk crystal, with 5 atomic layers and a bare, relaxed back. The lowest 2 are held. The alloy is modelled as ordered, with alternate cube planes of In and Ga, so that the two alternate along the face's chains. Its lattice is r²SCAN+rVV10's, from our DFT code. Its free atoms were relaxed in r²SCAN in VASP, to a largest force of 0.04 eV/Å.", "threshold_in_r²SCAN": {"eV": 7.39, "between_eV": [7.387, 7.593], "found": "where the spare energy vanishes, by interpolation", "the_As_leaves_just_above_it_as": "As", "ratio_to_the_frozen_removal_energy": 1.34, "note": "After a kick of 7.387 eV, As comes clear, but too slowly along the normal to get away. It then still has 0.6 eV of sideways motion, and wasn't followed further, so it might bounce off, and a kick under this threshold remove it in the end."}, "the_kicked_atoms": {"about": "In r²SCAN, before the kick. Bonds are judged by distance, up to 1.25 times the covalent radii's sum, but none is counted between a compound's cations, and only one for an H on a non-metal. Bader's charges scatter by about 0.1 e between like atoms.", "kicked_mass_Da": 74.9, "depth_of_the_As_under_the_highest_atom_Å": 0.18, "bonds_to_the_rest_Å": {"As–Ga": [2.44, 2.48], "As–In": [2.61]}, "Bader_charges_e": {"the_kicked_As": -0.63, "mean_of_the_atoms_that_hold_it": {"Ga": 0.67, "In": 0.72}}, "the_slab's_gap_on_these_k_points_eV": 1.65}, "frozen_removal_energy": {"about": "The energy to take the kicked atoms far away with every atom frozen, theirs and the slab's, as single points on the r²SCAN structure. The slab and the free atoms are each neutral, and each the lowest that a few starting spins led to. The other methods start from r²SCAN's electronic states, and only rVV10 has long-range dispersion. Nothing relaxes, so it's more than a desorption energy.", "eV": {"r²SCAN": 5.51, "r²SCAN+rVV10": 5.68, "PBEsol": 5.71, "RPBE": 4.75, "HSE06": 5.45}, "the_methods": "agree that it costs energy", "spread_eV": 0.96, "spread_%_of_r²SCAN's": 17.5, "moments_in_r²SCAN_μB": {"free As": 3, "the slab that is left": 1.0}}, "trials_in_r²SCAN": [{"kick_eV": 7.387, "outcome": "As comes clear, but would fall back", "after_fs": 240, "steps_calculated": 80, "highest_rise_Å": 4.2, "kinetic_energy_along_the_normal_eV": 0.14, "binding_that_remains_eV": 0.11, "spare_eV": -0.02, "gained_by_changes_of_spin_state_eV": 0.06, "drift_of_the_total_energy_%_of_the_kick": 0.5}, {"kick_eV": 7.593, "outcome": "As leaves", "after_fs": 195, "steps_calculated": 61, "highest_rise_Å": 4.27, "kinetic_energy_along_the_normal_eV": 0.55, "binding_that_remains_eV": 0.1, "spare_eV": 0.41, "gained_by_changes_of_spin_state_eV": 0.03, "drift_of_the_total_energy_%_of_the_kick": 0.4}, {"kick_eV": 8.011, "outcome": "As leaves", "after_fs": 158, "steps_calculated": 55, "highest_rise_Å": 4.17, "kinetic_energy_along_the_normal_eV": 1.21, "binding_that_remains_eV": 0.11, "spare_eV": 1.08, "gained_by_changes_of_spin_state_eV": 0.07, "drift_of_the_total_energy_%_of_the_kick": 0.3}], "the_slowest_flight_that_left": {"about": "In r²SCAN, after the kick of 7.593 eV. The rise, the kinetic energy and the pull are along the normal, for the centre of mass of the kicked atoms with any ligands that hung on them, less any that have broken away. Their moment is that within the PAW spheres, which hold only part of it.", "columns": ["fs", "rise_Å", "kinetic_energy_eV", "the_cell's_potential_energy_eV", "pull_back_eV_per_Å", "moment_μB"], "rows": [[13.38, 0.58, 6.76, 0.83, 2.53, 0.0], [24.6, 1.02, 5.43, 2.06, 3.27, 0.0], [40.1, 1.55, 3.72, 3.48, 2.93, 0.31], [58.76, 2.07, 2.36, 4.42, 2.4, 0.46], [80.89, 2.57, 1.6, 4.91, 1.28, 0.99], [106.05, 3.03, 1.14, 5.22, 0.79, 1.09], [138.56, 3.54, 0.8, 5.58, 0.54, 1.18], [174.14, 4.01, 0.6, 5.9, 0.28, 1.24]], "hardest_pull_eV_per_Å": 3.39, "at_a_rise_of_Å": 1.38, "as_As_comes_clear": {"angle_from_the_normal_deg": 44, "kinetic_energy_of_its_sideways_motion_eV": 0.52, "kinetic_energy_of_the_slab_eV": 0.59, "largest_move_of_an_atom_of_the_slab_Å": 1.16}}, "least_energy_of_a_particle_that_could_give_the_kick": {"about": "By the kinematics of one elastic head-on collision, from the r²SCAN threshold. They hold only for one direct hit from behind the atom, as by an electron that has crossed a thin foil, and aren't thresholds for a plasma's ions.", "an_ion_eV": {"He": 38.4, "Ne": 11.1, "Ar": 8.15, "Kr": 7.42, "Xe": 7.99}, "an_electron_keV": 210.0}, "tests_of_the_method": {"The frozen removal energy in r²SCAN on a Γ-centred 3×3 mesh": {"eV": 5.5, "difference_eV": -0.01, "difference_%": -0.2}}, "structure": {"about": "In Å, with atoms counted from 0.", "cell": [[10.16, 0.0, 0.0], [-0.061, 14.347, 0.0], [0.0, 0.0, 23.0]], "symbols": ["As", "As", "As", "In", "In", "In", "Ga", "Ga", "Ga", "As", "As", "As", "As", "As", "As", "In", "In", "In", "Ga", "Ga", "Ga", "As", "As", "As", "As", "As", "As", "In", "In", "In", "Ga", "Ga", "Ga", "As", "As", "As", "As", "As", "As", "In", "In", "In", "Ga", "Ga", "Ga", "As", "As", "As", "As", "As", "As", "In", "In", "In", "Ga", "Ga", "Ga", "As", "As", "As"], "positions": [[9.29, 2.441, 2.0], [2.495, 7.223, 2.001], [5.863, 12.005, 2.002], [0.324, 0.246, 2.726], [3.692, 5.027, 2.726], [7.057, 9.808, 2.729], [7.025, 2.679, 2.833], [0.23, 7.46, 2.834], [3.598, 12.243, 2.835], [6.235, 4.884, 2.186], [9.6, 9.665, 2.185], [2.868, 0.101, 2.187], [9.26, 5.927, 4.338], [2.467, 10.711, 4.339], [5.894, 1.146, 4.337], [0.028, 3.471, 4.278], [3.393, 8.253, 4.278], [6.761, 13.036, 4.279], [6.785, 5.884, 4.382], [-0.008, 10.668, 4.379], [3.418, 1.102, 4.382], [6.013, 8.226, 4.495], [9.381, 13.01, 4.493], [2.648, 3.445, 4.492], [9.305, 9.553, 6.452], [2.503, 14.337, 6.452], [5.932, 4.77, 6.451], [0.051, 7.089, 6.49], [3.41, 11.871, 6.498], [6.849, 2.306, 6.493], [6.819, 9.469, 6.491], [0.017, 14.256, 6.494], [3.444, 4.689, 6.494], [6.042, 11.833, 6.543], [9.476, 2.279, 6.552], [2.679, 7.056, 6.544], [9.275, 13.09, 8.499], [2.54, 3.534, 8.503], [5.911, 8.31, 8.497], [0.023, 10.635, 8.724], [3.441, 1.072, 8.718], [6.807, 5.849, 8.721], [6.809, 13.014, 8.605], [0.075, 3.463, 8.622], [3.443, 8.238, 8.606], [6.069, 1.013, 8.644], [9.434, 5.804, 8.645], [2.649, 10.587, 8.657], [9.468, 2.603, 10.817], [2.673, 7.394, 10.807], [6.052, 12.172, 10.811], [0.3, 0.252, 10.285], [3.669, 5.047, 10.286], [7.033, 9.819, 10.286], [7.123, 2.589, 10.164], [0.329, 7.381, 10.158], [3.701, 12.165, 10.181], [6.142, 4.646, 10.998], [9.509, 9.432, 11.0], [2.715, 14.224, 11.0]], "held_atoms": [0, 1, 2, 3, 4, 5, 6, 7, 8, 9, 10, 11, 12, 13, 14, 15, 16, 17, 18, 19, 20, 21, 22, 23], "kicked_atoms": [48], "direction_of_the_kick": [0, 0, 1], "moves_of_over_0.2_Å_by_the_end_of_the_trial_at_7.593_eV": {"As 36": [0.07, 0.25, 0.36], "In 40": [0.23, -0.02, 0.08], "As 45": [0.23, 0.21, 0.43], "As 46": [0.02, -0.18, 0.13], "As 48": [-0.98, -1.35, 4.27], "In 51": [-0.3, 0.73, 0.34], "Ga 54": [0.53, -0.3, 0.99], "As 57": [0.2, 0.07, 0.21]}}, "run_times": ["r²SCAN relaxation in VASP (60 atoms): 1,034 s on 32 vCPUs (AMD EPYC).", "single point in VASP (r²SCAN), 7 runs (59 to 60 atoms): 151 to 1,230 s each on 32 vCPUs (AMD EPYC, Intel Xeon).", "single points of a free atom or molecule in VASP, in several spin states (r²SCAN) (1 atoms): 26 s on 16 vCPUs (Intel Xeon).", "a leg of a r²SCAN trajectory in VASP, 9 runs (60 atoms): 2,526 to 6,823 s each on 32 vCPUs (AMD EPYC, Intel Xeon).", "single points in VASP (r²SCAN, r²SCAN+rVV10, PBEsol, RPBE), 2 runs (59 to 60 atoms): 332 to 1,106 s each on 32 vCPUs (AMD EPYC).", "single points of a free atom or molecule in VASP, in several spin states (r²SCAN, r²SCAN+rVV10, PBEsol, RPBE) (1 atoms): 74 s on 16 vCPUs (AMD EPYC).", "r²SCAN single point in VASP, with Bader's charges by critic2 (60 atoms): 187 s on 32 vCPUs (AMD EPYC).", "single points in VASP (r²SCAN, HSE06), 2 runs (59 to 60 atoms): 4,083 to 5,424 s each on 32 vCPUs (Intel Xeon).", "single points of a free atom or molecule in VASP, in several spin states (r²SCAN, HSE06) (1 atoms): 44 s on 16 vCPUs (AMD EPYC)."]}